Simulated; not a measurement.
{"formula": "Y4Se3S2", "space_group": "C2/m", "property": "orbital make-up of the electronic states", "method": {"name": "r²SCAN+rVV10, with Löwdin's projections of the states", "program": "our DFT code", "known_error": "In our tests on 61 crystals, our DFT code and VASP agreed within 0.05 eV on a centre and 1 point on a share nine times in ten, but another choice of orbitals often changes a share by 10 to 60% of itself, and typically moves a centre by 0.1 eV, or by 0.3 for an early metal's d and 0.7 for a metal's p."}, "notes": ["Our DFT code projects the states on free atoms' orbitals, made orthogonal by Löwdin's method, and our own script averages over energy, so counts and shares are approximate.", "A shell's centre is the mean energy of the middle 80% of its filled states, over all its element's atoms, and its marks are the means around their 10% and 90% points. Its count includes its share of the bonds, so a formally empty shell has one too.", "Energies are from the Fermi level, and states are counted down to −17 eV. A shell may have gaps between its marks, so its centre is a mean and needn't be a level. Weight in a distant band can pull a mark far out, and the centre too.", "Densities of states are of both spins, and are converged to about 5%, except beside narrow peaks and in dips. Those at the Fermi level are averaged over about 0.1 eV, so beside a steep edge they take in its tail.", "The rest of the states lies in shells that aren't named, such as most elements' outer s, or in no orbital, as between the atoms. Most metals' empty p shells aren't projected on, so their neighbours' counts and shares take in part of that weight.", "The d shell of Y is wide enough to take in part of the neighbours' states, so its weight in the filled states and at the Fermi level can be too high.", "These states are calculated without spin–orbit coupling, which would split Se 4p."], "structure": {"cell": {"a": 13.355, "b": 4.028, "c": 9.906, "beta": 121.43}, "sites": [["Y", "4i", 0.2072, 0, 0.3132], ["Y", "4i", 0.4055, 0, 0.1073], ["Se", "2a", 0, 0, 0], ["Se", "4i", 0.1928, 0, 0.7913], ["S", "4i", 0.3916, 0, 0.6096]], "relaxed_in": "r²SCAN+rVV10", "starting_structure": "a calculated one from the Alexandria database"}, "values": {"filled_shells": {"Y 4d": {"electrons_per_atom": 2.0, "centre_eV": null, "lower_mark_eV": null, "upper_mark_eV": -0.4}, "Se 4p": {"electrons_per_atom": 4.6, "centre_eV": -4.79, "lower_mark_eV": -6.1, "upper_mark_eV": -3.5}, "S 3p": {"electrons_per_atom": 4.7, "centre_eV": -4.36, "lower_mark_eV": -5.5, "upper_mark_eV": -3.4}}, "states_at_the_fermi_level_per_eV_per_atom": 0.34, "mean_states_per_eV_per_atom_in_ranges_from_the_fermi_level": {"−1.5 to 0 eV": 0.15, "−0.3 to 0 eV": 0.28, "0 to 0.3 eV": 0.4, "0 to 1.5 eV": 0.54}, "shares_at_the_fermi_level_percent": {"Y 4d": 82, "Se 4p": 7, "S 3p": 5, "the rest": 6}, "states_at_the_fermi_level_per_eV_per_atom_of_its_element": {"Y 4d": 0.63, "Se 4p": 0.068, "S 3p": 0.081}}, "ground_state": {"method": "r²SCAN+rVV10", "program": "our DFT code", "energy_above_hull_meV_per_atom": 36, "magnetic_order": "none"}, "notes_on_the_results": {"notes": ["Part of Y 4d lies far down, among the s bands, which pull its lower mark down to −11.9 eV, and can pull its centre too, which comes out at −4.58 eV, so neither is given as a value.", "Within 1.5 eV of the Fermi level the density of states, per eV and atom and averaged over about 0.1 eV, is highest (0.81) at the upper end of that range. Unaveraged, it is under 0.002, as in a gap or a very light band, from about −2.88 to −1.28 eV."]}, "run_times": {"this_property": ["Our DFT code, r²SCAN+rVV10 single point with density of states (9 atoms, 10×10×10 k-mesh, 18×18×18 k-mesh for the density of states): 2.0 min on 16 vCPUs (AMD EPYC)."]}}